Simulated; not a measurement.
{"formula": "In2Se2S", "space_group": "I4_1md", "property": "point defect", "of": {"defect": "S on In's site"}, "method": {"name": "DD-RSH-CAM supercell at one k-point, with the atoms held where r²SCAN+rVV10 left them after a search in PBEsol, and corrected for its size", "program": "VASP 6.6.1, with our DFT code for the band gap and the permittivities, and pydefect 0.10.1 for the correction", "known_error": "This sort of defect wasn't checked systematically, but donors' levels deeper than 0.1 eV were 0.4 eV from measured ones on average, and anion vacancies' 0.2 eV."}, "notes": ["Charges from +3 to −1 were calculated, in a supercell of 50 atoms whose images lie 12.0 Å apart. There, at one mean-value k-point, away from Γ, VASP relaxed 20 defect structures with PBEsol, and then, with r²SCAN+rVV10, the best at each charge that the defect held. A relaxation stops, often at its first step in the second functional, once it is predicted to gain under 4 meV more in the first or 8 meV in the second, and that gain is counted. One that runs out of steps may have up to 50 meV left. The size correction (after Kumagai and Oba) uses a static permittivity of 7.1 to 8.3 by axis.", "Only the nearest neighbours are listed, so longer bonds may be left out.", "The remaining notes are on the crystal's structure and ground state.", "The gap in r²SCAN+rVV10 is typically 20 to 30% too narrow, by our tests."], "caution": "Some of these results are doubtful; see the notes after them.", "values": {"host_band_gap_eV": 3.09, "stable_charges": [3, 2, 1, 0, -1], "transition_levels": [{"charges": "+3/+2", "above_valence_band_eV": 0.35, "below_conduction_band_eV": 2.74}, {"charges": "+2/+1", "above_valence_band_eV": 0.41, "below_conduction_band_eV": 2.68}, {"charges": "+1/0", "above_valence_band_eV": 1.02, "below_conduction_band_eV": 2.07}, {"charges": "0/-1", "above_valence_band_eV": 1.46, "below_conduction_band_eV": 1.63}]}, "structure": {"cell": {"a": 7.421, "c": 11.952}, "sites": [["In", "8b", 0, 0.2388, 0], ["Se", "8b", 0, 0.24, 0.2171], ["S", "4a", 0, 0, 0.6297]], "relaxed_in": "r²SCAN+rVV10", "starting_structure": "a calculated one from the Alexandria database"}, "ground_state": {"method": "r²SCAN+rVV10", "program": "our DFT code", "energy_above_hull_meV_per_atom": 86, "magnetic_order": "none"}, "notes_on_the_results": {"notes": ["From another starting structure this defect rearranged the whole cell, so a lower form exists, its energies are upper limits, and its levels may be wrong.", "VASP then ran DD-RSH-CAM on five of the defect's structures and on the perfect cell, with the atoms held. Those are the states that were stable in r²SCAN or might become so, and the hybrid hasn't tested any other charge. The valence-band top is the perfect cell's highest level, moved by r²SCAN's step from its k-point to the true top, and the gap of 3.1 eV is DD-RSH-CAM's by our DFT code. DD-RSH-CAM's share of exact exchange falls from 100% at short range to 20% at long range, which is the inverse of the crystal's electronic permittivity, and is half way between at 0.4 Å.", "As the Fermi level rises through the gap, the defect's charge goes from +3 to +2, then +1, then 0, then −1. (+3/+2) lies 0.35 eV above the valence-band top and 2.74 eV below the conduction-band bottom. (+2/+1) lies 0.41 eV above the valence-band top and 2.68 eV below the conduction-band bottom. (+1/0) lies 1.02 eV above the valence-band top and 2.07 eV below the conduction-band bottom. (0/−1) lies 1.46 eV above the valence-band top and 1.63 eV below the conduction-band bottom.", "Counting from the valence-band top, the study from r²SCAN+rVV10's energies, in HSE06's gap of 2.4 eV, has (+1/0) at 0.55 eV; (0/−1) at 0.99 eV. That puts (+1/0) 1.81 eV and (0/−1) 1.36 eV below HSE06's conduction-band bottom.", "At a charge of +3, it has 1 S at 2.03 Å and 2 Se at 2.26 to 2.30 Å, where In had 1 S at 2.41 Å and 3 Se at 2.60 to 2.65 Å (of which 1 Se is now 4.08 Å away), and lies 0.8 Å off the site, and one In atom has moved 2.0 Å off its site, and two Se have formed a bond of 2.53 Å. At a charge of +2, with one unpaired electron and 58% of the atoms' spin on one Se, it has 1 S at 2.04 Å and 2 Se at 2.25 to 2.30 Å, where In had 1 S at 2.41 Å and 3 Se at 2.60 to 2.65 Å (of which 1 Se is now 3.79 Å away), and lies 1.1 Å off the site, and one In atom has moved 1.7 Å off its site. At a charge of +1, it has 1 S at 2.05 Å and 2 Se at 2.33 Å, where In had 1 S at 2.41 Å and 3 Se at 2.60 to 2.65 Å (of which 1 Se is now 3.18 Å away), and lies 0.4 Å off the site, and one S atom has moved 1.4 Å off its site. At a charge of 0, with one unpaired electron and 63% of the atoms' spin on one Se, it has 1 S at 2.01 Å and 1 Se at 2.28 Å, where In had 1 S at 2.41 Å and 3 Se at 2.60 to 2.65 Å (of which 2 Se are now 3.19 to 3.82 Å away), and lies 1.2 Å off the site, and one S atom has moved 1.0 Å off its site. At a charge of −1, it has 1 S at 2.03 Å and 1 Se at 2.31 Å, where In had 1 S at 2.41 Å and 3 Se at 2.60 to 2.65 Å (of which 2 Se are now 3.30 to 3.79 Å away), and lies 0.9 Å off the site, and one S atom has moved 1.2 Å off its site.", "At a charge of +3, DD-RSH-CAM leaves a force of 0.9 eV/Å, net of any in the perfect cell, on an atom, so that state might gain up to some tenths of an eV by relaxing.", "At a charge of +3 and +2 at least one starting structure didn't settle, or rearranged the whole cell, and is left out.", "The charge +2 is stable by only 0.03 eV, which is within this method's error, so it may not be stable at all."]}, "run_times": {"this_property": ["Our DFT code, r²SCAN DFPT permittivity and Born charges with their ground state (10 atoms, 75 k-points, further k-points of its own for the field's response): 24 s on 16 vCPUs (AMD EPYC).", "Our DFT code, RPA@r²SCAN dielectric matrix at one q-point with its ground state (10 atoms, 4 k-points, 1,373 empty bands, 150 eV screening cutoff): 58 s on 16 vCPUs (Intel Xeon).", "Our DFT code, DD-RSH-CAM single point (10 atoms, 3×3×3 k-mesh): 45 s on 16 vCPUs (Intel Xeon).", "Our DFT code, DD-RSH-CAM's screened stand-in single point with band energies (10 atoms, 3×3×3 k-mesh, bands at 2 k-points): 63 s on 16 vCPUs (AMD EPYC).", "Our DFT code, r²SCAN single point, 2 runs (10 atoms): 5 s (3×3×3 k-mesh) and 13 s (5×5×5 k-mesh) on 4 vCPUs (Intel Xeon).", "Our DFT code, r²SCAN single point with band energies, 4 runs (10 atoms): from 9 s (3×3×3 k-mesh, bands at 8 k-points) to 32 s (3×3×3 k-mesh, bands at 42 k-points) on 4 vCPUs (Intel Xeon), summing to 72 s.", "Our DFT code, HSE06 single point with band energies (10 atoms, 3×3×3 k-mesh, bands at 2 k-points): 61 s on 16 vCPUs (AMD EPYC).", "Our DFT code, r²SCAN DFPT Γ-point phonons, permittivity and Born charges with their ground state (10 atoms, 75 k-points, further k-points of its own for the field's response): 85 s on 4 vCPUs (AMD EPYC 9R45).", "pydefect, finite-size charge corrections, 25 runs: 2 to 5 s each on 4 vCPUs, summing to 63 s.", "Its runs, timed or not, include those on the perfect crystal, and the semilocal search for the defect's structures."]}}